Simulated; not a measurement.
{"material": "amorphous SiO₂/largely crystalline HfO₂ with an oxide layer of Li, at 3.6×10¹⁴ cations/cm²", "family": "thinner and thicker dipole layers between amorphous silica and largely crystalline hafnia", "design": {"dopant": "Li", "codopant": null, "share": 50, "cations": 4}, "added_cations_1e14_per_cm2": {"Li": 3.63}, "method": "Learned potentials made this structure. NEP89 quenched the two films, and PET-MAD relaxed them, and then, with every mass set to 25 u, melted the middle of the stack at 5000 K, held it at 3200 K for 4.5 ps, cooled it to 1400 K in 9 ps and then to 100 K, and relaxed it. r²SCAN at 500 eV (PAW, Γ point, dipole correction) then relaxed it for up to 12 steps, towards 0.12 eV/Å. Atoms tagged 0 stayed where the potentials put them, and those tagged 2 moved as one body. The undoped stacks' and crystalline oxides' values were calculated beforehand in the DFT code, with the same PAW files. A threshold shift is the vacuum step of a blank, which is the same stack with a layer of HfO₂, less this stack's. The blank's layer has as many cations as this one. What HSE06 adds to the blank is taken from a blank with eight. No cell was tested for whether bonds still join the silica to the hafnia.", "check_against_measurements": "At this dose the method failed its check. With La, Al and Y, mean shifts from the blank were 0.165 V off, where predicting no shift gives 0.166, though the three came out in the measured order. From the stack with no layer, which wasn't the check's zero, they were 0.05 V off. The measured values were interpolated or scaled from other doses, and the other elements and quantities are unchecked at this one. No measured shift was compared for Li.", "limits": "There is no silicon channel, gate metal or fixed charge, and the layer was put at the interface by hand. The potentials have no explicit long-range electrostatics. PET-MAD's energies favour large dipoles more than r²SCAN's do, so it probably exaggerates differences between layers. The slab's free faces can set its gap. The melt's height is fixed by an assumed volume for each oxide, which the added thickness mostly repeats.", "note": "This is one small glass. Its step scatters from glass to glass by 0.6 to 1.2 V, depending on the layer, so only the mean of many is a prediction. A state's shares are as the DFT code divides it among the atoms, and another division would give other shares.", "zero_of_the_shifts": "The blank only adds HfO₂ to HfO₂, which should shift nothing, yet its vacuum step lies 0.21 ± 0.05 V from that of the stack with no layer, for an unknown cause. So the zero of these shifts is unsure by about that much, and those from the blank were mostly more negative than the measured ones.", "threshold_shift_of_all_cells_V": {"mean": -0.721, "standard_error": 0.085, "cells": 127, "mean_from_the_stack_with_no_layer": -0.509}, "r2SCAN": {"vacuum_step_hafnia_less_silica_eV": -0.035, "slab_gap_eV": 4.014, "highest_filled_state_shares": {"O": 0.95, "Si": 0.0, "Hf": 0.05, "Li": 0.0}, "lowest_empty_state_shares": {"O": 0.66, "Si": 0.26, "Hf": 0.04, "Li": 0.03}, "threshold_shift_V": -1.025, "largest_force_left_eV_per_angstrom": 0.111, "dopants": {"Li": {"effective_coordination_number": 3.52, "oxygen_bond_angstrom": 2.024, "share_of_its_oxygens_on_Si": 0.71, "share_of_its_oxygens_on_Hf": 0.57}}, "Si_O_Si_bridges": 42, "oxygens_on_one_Si": 12, "O_O_bonds": 0}, "structure_from_the_learned_potentials": {"cell_angstrom": [10.5, 10.5, 27.0], "elements": "O O Si O O O O Si Si O O Si O O O Si O O Si Si Si O O Si O O O Si O O Si Si O O O O O Si Si O O O Si Si O O Si O O Si O O O O O O O O O Si O Si Si O O O O Si Si O O Si Hf O O O Hf Hf O O O Hf O Hf O Hf Hf O O Hf Hf O O O O Hf O O O O Hf Hf O Hf Hf O O O O O O O O O Hf Hf Hf Hf O O O O O Hf O O Hf O O O O Hf O O O Hf Hf O O O Hf O O O Li Li O Li Li O", "tags": "100010111010110001101101111100110011101101010001000101011110010100001000112212121111212222222122211212122112112211121222122111111112122211221221111111", "positions_angstrom": [[4.461, 2.754, 15.341], [0.514, 7.755, 8.044], [7.578, 5.099, 6.082], [5.448, 2.96, 7.436], [9.979, 0.784, 11.116], [6.96, 9.418, 5.865], [7.84, 9.761, 10.462], [10.014, 9.98, 14.021], [2.559, 0.573, 9.459], [1.35, 4.02, 5.498], [2.826, 8.724, 12.812], [0.034, 3.964, 6.482], [1.319, 1.57, 9.317], [6.456, 4.884, 14.448], [3.249, 5.728, 5.728], [6.077, 6.374, 8.336], [7.47, 6.648, 5.508], [10.266, 5.913, 10.051], [10.29, 1.65, 9.818], [3.808, 7.034, 6.492], [3.069, 5.342, 10.074], [0.197, 5.248, 17.717], [5.039, 7.69, 5.663], [8.925, 7.522, 14.828], [9.952, 4.745, 12.276], [6.155, 1.218, 10.836], [7.614, 2.84, 12.634], [9.226, 9.85, 11.332], [6.71, 7.757, 7.769], [0.316, 5.029, 7.674], [6.471, 10.42, 9.833], [6.216, 2.043, 12.341], [4.504, 6.445, 7.866], [2.979, 3.756, 7.569], [0.916, 0.07, 13.373], [6.046, 0.853, 13.479], [10.118, 3.236, 10.101], [4.164, 3.02, 8.393], [0.208, 4.533, 10.904], [10.173, 8.575, 11.254], [4.05, 3.232, 5.245], [2.153, 6.114, 8.98], [5.555, 2.891, 5.83], [2.392, 10.316, 12.631], [9.461, 0.794, 8.676], [3.743, 1.508, 8.802], [9.966, 0.881, 7.147], [5.351, 9.161, 9.984], [0.534, 10.145, 6.834], [2.902, 4.169, 5.978], [2.411, 9.718, 8.573], [6.177, 6.586, 9.95], [6.595, 4.036, 5.318], [3.788, 6.718, 10.715], [0.008, 2.388, 6.87], [3.873, 6.319, 13.582], [5.393, 8.025, 12.284], [1.874, 4.627, 11.003], [2.477, 10.489, 10.992], [0.559, 6.25, 8.685], [9.084, 4.483, 5.916], [4.178, 7.902, 13.454], [1.488, 8.949, 7.488], [4.151, 4.157, 9.646], [8.576, 0.774, 6.336], [6.12, 1.372, 5.655], [6.996, 5.216, 7.618], [7.029, 0.372, 6.591], [5.175, 7.659, 10.705], [2.605, 8.134, 6.602], [6.599, 0.377, 8.215], [6.583, 7.89, 6.145], [2.14, 0.139, 17.627], [3.116, 8.941, 18.079], [6.56, 5.469, 21.747], [1.641, 0.221, 19.941], [6.558, 5.202, 16.548], [2.752, 8.968, 20.222], [0.474, 1.627, 17.229], [9.418, 3.72, 19.742], [9.202, 7.187, 16.38], [4.614, 4.473, 14.097], [9.726, 0.288, 15.392], [3.84, 3.598, 17.329], [4.117, 1.971, 21.711], [8.623, 4.144, 13.788], [0.165, 0.218, 21.328], [4.171, 0.222, 19.747], [9.366, 1.971, 21.702], [2.755, 1.971, 20.231], [8.002, 5.468, 20.219], [9.364, 5.474, 21.698], [6.561, 8.964, 21.747], [4.356, 5.362, 16.074], [1.308, 1.969, 21.755], [5.416, 0.215, 21.332], [4.168, 3.718, 19.747], [1.802, 7.132, 16.66], [0.398, 9.423, 17.766], [6.887, 3.716, 19.94], [3.678, 7.034, 17.428], [5.415, 7.216, 21.325], [7.592, 8.501, 14.847], [5.416, 3.717, 21.332], [8.003, 1.968, 20.224], [8.747, 6.271, 13.86], [7.946, 5.312, 18.125], [1.638, 3.719, 19.941], [8.323, 4.19, 15.886], [5.76, 7.195, 17.129], [9.415, 7.218, 19.736], [6.888, 0.217, 19.937], [2.101, 3.544, 15.955], [4.694, 8.762, 14.732], [4.554, 0.825, 14.887], [0.163, 3.719, 21.33], [6.494, 8.92, 16.462], [2.752, 5.471, 20.225], [1.307, 5.471, 21.749], [9.419, 0.223, 19.74], [10.205, 8.396, 14.296], [4.166, 7.216, 19.741], [6.56, 1.965, 21.751], [9.257, 3.89, 17.634], [8.419, 1.991, 18.046], [3.318, 0.903, 13.276], [9.35, 0.29, 17.513], [2.99, 1.908, 18.126], [2.544, 0.519, 15.748], [10.153, 3.019, 14.43], [5.8, 3.719, 17.46], [0.163, 7.218, 21.322], [7.938, 9.337, 17.812], [1.634, 7.219, 19.93], [4.118, 8.967, 21.697], [8.002, 8.968, 20.217], [1.051, 2.041, 15.348], [5.565, 0.102, 16.441], [6.886, 7.218, 19.93], [1.309, 8.966, 21.747], [0.124, 7.26, 17.723], [9.367, 8.969, 21.692], [4.116, 5.471, 21.702], [2.99, 5.328, 18.16], [1.517, 8.227, 11.164], [1.584, 5.224, 16.476], [8.785, 10.075, 12.928], [9.576, 6.796, 12.06], [6.879, 9.588, 13.318], [5.052, 3.185, 12.583]]}, "structure_after_r2SCAN": {"cell_angstrom": [10.5, 10.5, 27.0], "elements": "O O Si O O O O Si Si O O Si O O O Si O O Si Si Si O O Si O O O Si O O Si Si O O O O O Si Si O O O Si Si O O Si O O Si O O O O O O O O O Si O Si Si O O O O Si Si O O Si Hf O O O Hf Hf O O O Hf O Hf O Hf Hf O O Hf Hf O O O O Hf O O O O Hf Hf O Hf Hf O O O O O O O O O Hf Hf Hf Hf O O O O O Hf O O Hf O O O O Hf O O O Hf Hf O O O Hf O O O Li Li O Li Li O", "tags": "100010111010110001101101111100110011101101010001000101011110010100001000112212121111212222222122211212122112112211121222122111111112122211221221111111", "positions_angstrom": [[4.829, 2.31, 15.242], [0.514, 7.755, 8.044], [7.578, 5.099, 6.082], [5.448, 2.96, 7.436], [9.871, 0.78, 11.135], [6.96, 9.418, 5.865], [7.92, 9.592, 10.29], [10.067, 9.465, 13.838], [2.619, 0.539, 9.511], [1.35, 4.02, 5.498], [3.155, 8.654, 12.878], [0.034, 3.964, 6.482], [1.338, 1.476, 9.461], [6.679, 4.421, 14.34], [3.249, 5.728, 5.728], [6.077, 6.374, 8.336], [7.47, 6.648, 5.508], [10.321, 5.845, 10.075], [10.278, 1.606, 9.841], [3.808, 7.034, 6.492], [3.116, 5.348, 10.006], [0.528, 4.694, 17.513], [5.039, 7.69, 5.663], [9.126, 7.001, 14.672], [10.217, 4.393, 12.253], [6.232, 1.083, 10.706], [7.764, 2.399, 12.591], [9.308, 9.731, 11.154], [6.71, 7.757, 7.769], [0.316, 5.029, 7.674], [6.537, 10.286, 9.769], [6.314, 1.74, 12.248], [4.504, 6.445, 7.866], [2.979, 3.756, 7.569], [0.97, -0.356, 13.293], [6.037, 0.42, 13.206], [10.133, 3.208, 9.932], [4.164, 3.02, 8.393], [0.312, 4.408, 10.809], [10.414, 8.628, 10.886], [4.05, 3.232, 5.245], [2.168, 6.166, 8.958], [5.555, 2.891, 5.83], [2.507, 10.148, 12.663], [9.461, 0.794, 8.676], [3.743, 1.508, 8.802], [9.966, 0.881, 7.147], [5.386, 9.061, 9.948], [0.534, 10.145, 6.834], [2.902, 4.169, 5.978], [2.411, 9.718, 8.573], [6.23, 6.498, 9.934], [6.595, 4.036, 5.318], [3.828, 6.708, 10.671], [0.008, 2.388, 6.87], [4.133, 6.088, 13.55], [5.592, 7.848, 12.242], [1.965, 4.522, 10.855], [2.65, 10.344, 11.008], [0.559, 6.25, 8.685], [9.084, 4.483, 5.916], [4.418, 7.669, 13.445], [1.488, 8.949, 7.488], [4.225, 4.185, 9.592], [8.576, 0.774, 6.336], [6.12, 1.372, 5.655], [6.996, 5.216, 7.618], [7.029, 0.372, 6.591], [5.251, 7.577, 10.684], [2.605, 8.134, 6.602], [6.599, 0.377, 8.215], [6.583, 7.89, 6.145], [2.411, -0.392, 17.442], [3.45, 8.423, 17.908], [6.926, 4.912, 21.563], [2.007, -0.336, 19.757], [6.884, 4.745, 16.404], [3.118, 8.411, 20.039], [0.833, 0.954, 16.804], [9.784, 3.162, 19.558], [9.593, 6.724, 16.174], [4.82, 4.131, 14.04], [9.648, -0.47, 15.266], [4.202, 3.078, 17.205], [4.484, 1.414, 21.527], [8.904, 3.624, 13.697], [0.532, -0.339, 21.144], [4.538, -0.335, 19.563], [9.733, 1.414, 21.518], [3.121, 1.414, 20.048], [8.368, 4.911, 20.035], [9.731, 4.917, 21.514], [6.928, 8.407, 21.563], [4.675, 4.894, 15.978], [1.675, 1.412, 21.571], [5.783, -0.342, 21.148], [4.535, 3.161, 19.564], [2.149, 6.608, 16.52], [0.713, 8.85, 17.61], [7.254, 3.159, 19.756], [4.015, 6.522, 17.321], [5.782, 6.659, 21.141], [7.794, 7.958, 14.722], [5.782, 3.16, 21.149], [8.37, 1.411, 20.041], [8.875, 5.726, 13.777], [8.311, 4.802, 17.942], [2.005, 3.162, 19.758], [8.602, 3.657, 15.727], [6.068, 6.75, 16.955], [9.782, 6.661, 19.552], [7.254, -0.34, 19.754], [2.5, 3.103, 15.691], [5.04, 8.47, 14.705], [4.851, 0.384, 14.852], [0.53, 3.162, 21.146], [6.79, 8.503, 16.343], [3.118, 4.914, 20.041], [1.674, 4.914, 21.565], [9.786, -0.334, 19.556], [10.298, 7.844, 13.863], [4.532, 6.659, 19.557], [6.927, 1.408, 21.567], [9.585, 3.351, 17.447], [8.817, 1.449, 17.867], [3.098, 0.944, 13.388], [9.678, -0.276, 17.316], [3.297, 1.383, 17.93], [2.975, -0.116, 15.609], [10.484, 2.462, 14.256], [6.15, 3.268, 17.328], [0.53, 6.661, 21.138], [8.26, 8.768, 17.683], [2.001, 6.662, 19.746], [4.485, 8.41, 21.513], [8.368, 8.41, 20.033], [1.574, 1.586, 14.976], [6.057, -0.197, 16.271], [7.252, 6.661, 19.746], [1.676, 8.408, 21.563], [0.468, 6.716, 17.564], [9.734, 8.412, 21.509], [4.483, 4.914, 21.519], [3.305, 4.782, 17.995], [1.736, 8.442, 10.582], [1.953, 4.716, 16.349], [8.852, 9.661, 12.746], [9.914, 6.631, 12.143], [6.979, 9.143, 13.203], [5.185, 2.891, 12.476]]}, "run_times": ["melt and quench of 2 cells with the learned potential PET-MAD, 64 runs (150 atoms): 2,123 to 4,184 s each on 4 vCPUs (AMD EPYC, Intel Xeon).", "r²SCAN relaxation, 127 runs (150 atoms): 63 to 584 s each on 16 vCPUs (AMD EPYC, Intel Xeon).", "HSE06 single point, 4 runs (150 atoms): 293 to 664 s each on 16 vCPUs (AMD EPYC)."]}